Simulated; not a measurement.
{"material": "amorphous SiO₂/largely crystalline HfO₂ with an oxide layer of 75% Ba and 25% Tb", "family": "dipole layers between amorphous silica and largely crystalline hafnia", "design": {"dopant": "Tb", "codopant": "Ba", "share": 75}, "added_cations_1e14_per_cm2": {"Ba": 5.44, "Tb": 1.81}, "method": "Learned potentials made this structure. NEP89 quenched the two films, and PET-MAD relaxed them, and then, with every mass set to 25 u, melted the middle of the stack at 5000 K, held it at 3200 K for 4.5 ps, cooled it to 1400 K in 9 ps and then to 100 K, and relaxed it. r²SCAN in our DFT code at 500 eV (PAW, Γ point, dipole correction) then relaxed it for up to 12 steps, towards 0.12 eV/Å. Atoms tagged 0 stayed where the potentials put them, and those tagged 2 moved as one body. The undoped stacks' and crystalline oxides' values were calculated beforehand in our DFT code, with the same PAW files. A threshold shift is the vacuum step of a blank, which is the same stack with a layer of HfO₂, less this stack's. The learned potential is poor for open 4f shells, so it melted Y in place of Tb, and only the DFT relaxation tells the two apart. There Tb is trivalent, with its 4f electrons held in the core, so their levels are left out of the gap.", "check_against_measurements": "This method missed its check: for six elements, differences between mean shifts were 0.32 V off, where 0.25 was allowed and predicting no change gives 0.44. That supports a large change's direction, and not its size. The other quantities are unchecked. No measured shift was compared for Ba. No measured shift was compared for Tb.", "limits": "There is no silicon channel, gate metal or fixed charge, and the layer was put at the interface by hand. The potentials have no explicit long-range electrostatics. PET-MAD's energies favour large dipoles more than r²SCAN's do, so it probably exaggerates differences between layers. The slab's free faces can set its gap. The melt's height is fixed by an assumed volume for each oxide, which the added thickness mostly repeats.", "note": "This is one small glass. Its step scatters from glass to glass by 0.6 to 1.2 V, depending on the layer, so only the mean of many is a prediction. A state's shares are as our DFT code divides it among the atoms, and another division would give other shares.", "caution": "Some of these results are doubtful; see the notes after them.", "zero_of_the_shifts": "The blank only adds HfO₂ to HfO₂, which should shift nothing, yet its vacuum step lies 0.26 ± 0.05 V from that of the stack with no layer, for an unknown cause. So the zero of these shifts is unsure by about that much, and those from the blank were mostly more negative than the measured ones.", "threshold_shift_of_all_cells_V": {"mean": -1.059, "standard_error": 0.084, "cells": 127, "mean_from_the_stack_with_no_layer": -0.798}, "r2SCAN": {"vacuum_step_hafnia_less_silica_eV": -1.436, "slab_gap_eV": 4.264, "highest_filled_state_shares": {"Si": 0.04, "O": 0.92, "Hf": 0.0, "Ba": 0.05, "Tb": 0.0}, "lowest_empty_state_shares": {"Si": 0.03, "O": 0.6, "Hf": 0.09, "Ba": 0.25, "Tb": 0.04}, "threshold_shift_V": -0.585, "largest_force_left_eV_per_angstrom": 0.117, "dopants": {"Ba": {"effective_coordination_number": 4.85, "oxygen_bond_angstrom": 2.677, "share_of_its_oxygens_on_Si": 0.63, "share_of_its_oxygens_on_Hf": 0.41}, "Tb": {"effective_coordination_number": 5.73, "oxygen_bond_angstrom": 2.296, "share_of_its_oxygens_on_Si": 0.67, "share_of_its_oxygens_on_Hf": 0.42}}, "Si_O_Si_bridges": 42, "oxygens_on_one_Si": 12, "O_O_bonds": 0}, "structure_from_the_learned_potentials": {"cell_angstrom": [10.5, 10.5, 30.0], "elements": "Si O O Si O O Si O O O O O O O O O O O Si Si O Si O O O O Si Si O O Si O O Si Si O Si O Si Si O O O O Si Si O O O O O O O Si Si O O O Si Si Si O O Si O O O Si O O O Si O Hf Hf O Hf O O O Hf O O Hf O O O O O O Hf Hf Hf O O O O Hf O Hf Hf O O Hf Hf O O Hf O Hf Hf O Hf O Hf O Hf O O O O O Hf O O Hf O O O Hf O O O O O O O O O O O Hf O Hf O Ba O O Ba Tb Tb O O O Ba O Ba Ba Ba O O", "tags": "11011001011100100110111101100100010001010000011110010010001101101000101011122212211221222112121122221112122112222112111122112212112121122122111211111111111111111", "positions_angstrom": [[3.968, 9.702, 11.674], [3.355, 6.452, 10.156], [6.627, 9.704, 5.638], [0.285, 0.96, 11.69], [6.211, 6.366, 12.437], [6.718, 4.893, 7.832], [4.509, 2.993, 8.545], [5.909, 2.844, 9.352], [7.6, 8.615, 7.93], [3.248, 2.568, 14.253], [4.361, 4.66, 11.754], [7.093, 10.381, 10.088], [5.556, 5.339, 5.495], [1.045, 4.351, 6.156], [4.02, 9.722, 10.079], [8.348, 3.036, 8.496], [1.243, 9.675, 5.769], [6.993, 4.72, 10.523], [1.533, 7.797, 12.128], [0.204, 8.68, 6.546], [2.67, 8.944, 12.25], [0.076, 9.992, 16.956], [5.213, 8.851, 12.298], [0.963, 7.808, 10.576], [4.457, 6.346, 7.615], [10.309, 8.694, 16.012], [2.94, 5.33, 11.307], [7.862, 9.688, 6.715], [9.864, 2.401, 6.459], [9.914, 4.75, 9.939], [4.021, 10.445, 8.655], [7.293, 3.114, 6.047], [2.915, 6.08, 5.522], [0.52, 3.634, 10.014], [3.371, 5.82, 8.677], [4.822, 3.277, 6.966], [7.117, 3.914, 9.076], [0.561, 10.38, 10.468], [1.555, 5.878, 6.411], [5.987, 4.82, 11.904], [3.652, 4.265, 9.095], [3.831, 10.454, 5.534], [1.917, 5.953, 7.993], [3.85, 1.557, 8.744], [6.113, 4.17, 6.494], [2.994, 1.205, 13.446], [6.762, 7.769, 10.349], [0.278, 7.97, 13.111], [9.58, 0.467, 12.67], [1.891, 1.73, 6.388], [5.171, 9.845, 7.673], [1.816, 4.24, 10.892], [8.015, 0.734, 7.204], [0.844, 2.901, 6.892], [6.487, 7.901, 11.943], [9.223, 9.119, 6.037], [2.683, 10.059, 7.819], [0.941, 3.118, 8.506], [0.148, 8.984, 9.76], [7.571, 8.984, 9.545], [2.395, 0.167, 6.333], [2.241, 6.326, 12.431], [7.734, 8.426, 12.794], [8.362, 2.306, 7.025], [4.126, 0.712, 12.272], [4.749, 7.971, 5.616], [0.517, 7.113, 6.154], [4.431, 6.442, 6.0], [9.106, 8.605, 10.068], [0.293, 8.938, 8.153], [10.471, 2.363, 10.924], [5.069, 9.499, 6.074], [3.12, 0.075, 14.588], [6.522, 2.158, 20.371], [9.038, 0.478, 19.188], [3.758, 9.096, 22.686], [4.876, 7.348, 22.974], [6.241, 0.345, 24.447], [0.318, 7.356, 20.747], [3.757, 5.601, 22.686], [4.873, 0.346, 22.972], [5.106, 2.144, 18.997], [8.137, 4.612, 17.276], [7.539, 9.09, 24.075], [3.758, 2.098, 22.684], [7.556, 7.244, 20.082], [9.009, 5.594, 22.686], [6.285, 2.09, 22.488], [8.683, 0.34, 24.497], [4.809, 0.345, 17.088], [7.021, 0.269, 16.743], [2.291, 9.095, 24.079], [1.01, 5.444, 20.306], [3.434, 3.848, 24.498], [3.559, 3.809, 17.036], [7.632, 3.994, 20.224], [8.683, 3.839, 24.496], [4.873, 3.849, 22.972], [8.688, 7.342, 24.503], [7.536, 2.09, 24.073], [3.956, 0.228, 19.175], [5.132, 3.863, 20.873], [2.352, 3.778, 20.412], [2.288, 2.097, 24.074], [4.053, 7.291, 18.776], [0.992, 3.847, 24.448], [9.01, 9.09, 22.685], [1.151, 9.2, 20.342], [3.797, 7.17, 16.843], [10.127, 7.342, 22.978], [10.123, 3.842, 22.973], [1.039, 9.085, 22.495], [7.538, 5.591, 24.075], [10.362, 0.319, 20.818], [6.6, 9.066, 20.321], [3.44, 7.349, 24.505], [1.282, 2.062, 20.3], [2.4, 0.346, 20.618], [10.336, 2.124, 18.86], [5.241, 5.489, 18.779], [6.287, 9.088, 22.491], [6.246, 7.342, 24.448], [3.86, 3.776, 19.03], [10.422, 5.292, 18.612], [6.242, 3.845, 24.446], [2.288, 5.597, 24.078], [2.588, 5.899, 19.087], [1.035, 2.09, 22.49], [7.679, 9.562, 18.594], [9.03, 3.755, 18.775], [6.286, 5.592, 22.49], [0.026, 9.489, 18.582], [1.036, 5.591, 22.492], [7.667, 0.413, 20.712], [7.723, 1.951, 18.596], [3.434, 0.348, 24.497], [9.008, 2.089, 22.682], [2.676, 1.88, 18.681], [0.997, 7.341, 24.453], [0.992, 0.347, 24.448], [5.045, 7.286, 20.839], [6.379, 5.644, 20.428], [2.716, 8.832, 19.158], [10.124, 0.341, 22.973], [1.353, 0.362, 16.666], [1.888, 5.665, 16.494], [7.305, 9.166, 15.658], [6.585, 3.815, 12.97], [7.018, 1.323, 12.166], [9.241, 9.274, 14.107], [3.068, 1.595, 16.327], [6.894, 1.493, 15.272], [5.151, 0.302, 20.802], [5.219, 9.0, 18.876], [8.63, 7.271, 17.67], [10.324, 3.822, 20.837], [4.686, 8.767, 15.155], [9.171, 6.257, 11.531], [6.185, 3.813, 15.691], [1.61, 1.169, 12.59], [9.185, 0.39, 16.942]]}, "structure_after_r2SCAN": {"cell_angstrom": [10.5, 10.5, 30.0], "elements": "Si O O Si O O Si O O O O O O O O O O O Si Si O Si O O O O Si Si O O Si O O Si Si O Si O Si Si O O O O Si Si O O O O O O O Si Si O O O Si Si Si O O Si O O O Si O O O Si O Hf Hf O Hf O O O Hf O O Hf O O O O O O Hf Hf Hf O O O O Hf O Hf Hf O O Hf Hf O O Hf O Hf Hf O Hf O Hf O Hf O O O O O Hf O O Hf O O O Hf O O O O O O O O O O O Hf O Hf O Ba O O Ba Tb Tb O O O Ba O Ba Ba Ba O O", "tags": "11011001011100100110111101100100010001010000011110010010001101101000101011122212211221222112121122221112122112222112111122112212112121122122111211111111111111111", "positions_angstrom": [[3.996, 9.731, 11.606], [3.387, 6.44, 10.159], [6.627, 9.704, 5.638], [0.282, 0.925, 11.649], [6.144, 6.418, 12.405], [6.718, 4.893, 7.832], [4.509, 2.993, 8.545], [5.911, 2.844, 9.342], [7.6, 8.615, 7.93], [3.177, 2.496, 14.202], [4.363, 4.636, 11.782], [7.131, 10.374, 10.057], [5.556, 5.339, 5.495], [1.045, 4.351, 6.156], [4.049, 9.635, 10.018], [8.348, 3.036, 8.496], [1.243, 9.675, 5.769], [6.977, 4.728, 10.524], [1.572, 7.79, 12.041], [0.204, 8.68, 6.546], [2.74, 8.9, 12.173], [0.638, 9.27, 16.609], [5.3, 8.975, 12.236], [1.032, 7.773, 10.479], [4.457, 6.346, 7.615], [10.786, 8.011, 15.667], [2.957, 5.313, 11.294], [7.862, 9.688, 6.715], [9.864, 2.401, 6.459], [9.912, 4.739, 9.935], [4.021, 10.445, 8.655], [7.293, 3.114, 6.047], [2.915, 6.08, 5.522], [0.523, 3.629, 10.012], [3.371, 5.82, 8.677], [4.822, 3.277, 6.966], [7.117, 3.914, 9.076], [0.598, 10.361, 10.432], [1.555, 5.878, 6.411], [5.992, 4.84, 11.914], [3.652, 4.265, 9.095], [3.831, 10.454, 5.534], [1.917, 5.953, 7.993], [3.85, 1.557, 8.744], [6.113, 4.17, 6.494], [3.046, 1.193, 13.269], [6.776, 7.759, 10.308], [0.275, 8.016, 12.933], [9.568, 0.436, 12.59], [1.891, 1.73, 6.388], [5.171, 9.845, 7.673], [1.826, 4.229, 10.888], [8.015, 0.734, 7.204], [0.844, 2.901, 6.892], [6.517, 7.935, 11.894], [9.223, 9.119, 6.037], [2.683, 10.059, 7.819], [0.941, 3.118, 8.506], [0.171, 8.962, 9.749], [7.603, 8.972, 9.533], [2.395, 0.167, 6.333], [2.256, 6.314, 12.415], [7.778, 8.427, 12.73], [8.362, 2.306, 7.025], [4.072, 0.826, 11.982], [4.749, 7.971, 5.616], [0.517, 7.113, 6.154], [4.431, 6.442, 6.0], [9.131, 8.581, 10.062], [0.293, 8.938, 8.153], [10.502, 2.347, 10.909], [5.069, 9.499, 6.074], [3.487, -0.018, 14.246], [7.076, 1.571, 19.974], [9.578, -0.126, 18.774], [4.309, 8.486, 22.286], [5.426, 6.738, 22.575], [6.791, -0.265, 24.047], [0.848, 6.729, 20.366], [4.307, 4.992, 22.287], [5.424, -0.263, 22.572], [5.659, 1.536, 18.624], [8.702, 4.081, 16.941], [8.09, 8.48, 23.676], [4.309, 1.489, 22.285], [8.114, 6.679, 19.687], [9.559, 4.984, 22.287], [6.835, 1.481, 22.089], [9.234, -0.269, 24.098], [5.177, -0.169, 16.742], [7.279, -0.206, 16.565], [2.841, 8.485, 23.68], [1.565, 4.838, 19.911], [3.985, 3.239, 24.099], [4.151, 3.253, 16.775], [8.177, 3.394, 19.812], [9.234, 3.229, 24.096], [5.424, 3.24, 22.573], [9.239, 6.733, 24.104], [8.086, 1.48, 23.673], [4.423, -0.406, 18.838], [5.689, 3.285, 20.477], [2.872, 3.174, 20.141], [2.838, 1.487, 23.675], [4.594, 6.655, 18.363], [1.542, 3.237, 24.049], [9.561, 8.48, 22.286], [1.65, 8.568, 19.956], [4.295, 6.511, 16.447], [10.678, 6.732, 22.578], [10.674, 3.232, 22.573], [1.59, 8.476, 22.096], [8.089, 4.982, 23.676], [10.884, -0.276, 20.414], [7.112, 8.479, 19.921], [3.99, 6.739, 24.106], [1.784, 1.467, 19.936], [2.897, -0.273, 20.231], [10.88, 1.514, 18.434], [5.844, 4.907, 18.374], [6.837, 8.479, 22.092], [6.797, 6.733, 24.049], [4.383, 3.208, 18.77], [11.045, 4.642, 18.188], [6.792, 3.236, 24.047], [2.838, 4.988, 23.679], [3.204, 5.235, 18.78], [1.585, 1.481, 22.091], [8.171, 9.015, 18.21], [9.612, 3.17, 18.393], [6.836, 4.982, 22.091], [0.47, 8.798, 18.238], [1.587, 4.981, 22.093], [8.214, -0.161, 20.312], [8.256, 1.343, 18.153], [3.985, -0.262, 24.097], [9.558, 1.48, 22.283], [3.203, 1.355, 18.401], [1.547, 6.732, 24.054], [1.543, -0.263, 24.048], [5.612, 6.694, 20.43], [6.965, 5.076, 20.032], [3.239, 8.167, 18.834], [10.675, -0.269, 22.574], [2.024, -0.479, 16.515], [2.452, 4.895, 15.94], [7.53, 8.681, 15.519], [6.619, 3.852, 12.986], [7.101, 1.259, 12.123], [9.314, 9.263, 14.125], [3.434, 1.158, 16.119], [7.363, 0.978, 15.046], [5.673, -0.328, 20.405], [5.726, 8.419, 18.446], [9.104, 6.723, 17.226], [10.844, 3.215, 20.418], [4.846, 8.403, 14.898], [9.184, 6.276, 11.522], [6.626, 3.418, 15.647], [1.58, 1.084, 12.6], [9.785, -0.27, 16.445]]}, "notes_on_the_results": {"known_limit": "Where our DFT code holds a lanthanide's 4f shell in the core, it uses pslibrary's PAW files with an added f projector. That projector was set by agreement with VASP, so a repeat in VASP isn't wholly independent. "}, "run_times": ["melt and quench of 2 cells with the learned potential PET-MAD, 64 runs (161 atoms): 2,252 to 5,806 s each on 4 vCPUs (AMD EPYC, Intel Xeon).", "r²SCAN relaxation in our DFT code, 127 runs (161 atoms): 147 to 1,047 s each on 16 vCPUs (AMD EPYC, Intel Xeon).", "HSE06 single point in our DFT code, 4 runs (161 atoms): 501 to 868 s each on 16 vCPUs (AMD EPYC, Intel Xeon)."]}